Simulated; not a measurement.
{"formula": "TiNiPd2Pt2", "space_group": "Pmc2_1", "property": "relaxed structure and formation energy", "method": {"name": "r²SCAN", "program": "our DFT code", "known_error": "On magnetic metals in our tests, it missed measured formation enthalpies by 0.08 eV per atom and volumes by 2% on average. Its competing phases and elements may have used any of our builds. Put on one zero, their energies agreed within 0.13 meV per atom in nine of ten, but about one magnetic run in fifty ended in another state."}, "notes": ["A learned potential took the relaxation's first steps, and DFT finished it. No distortion of lower symmetry was looked for, except any that an order of spins or orbitals brings, so the crystal may be unstable against one.", "The values with spin–orbit coupling rest on a further run, with no atom moved and the spins started along c. All the others leave it out. In our tests on six compounds, our DFT code and VASP differed by 0.01 eV per atom on average in the coupling's effect on the formation energy.", "The hull is built from a list of measured and predicted phases of these elements, in the same method. Most of those were relaxed by a learned potential and then loosely by DFT, which in a few left the potential's cell as it was.", "In our tests the cohesive energies of 22 transition metals missed by 0.4 eV per atom on average, and a compound carries its elements' errors in proportion.", "The states at the Fermi level are averaged over about 0.1 eV.", "A label such as Pd1 counts that element's sites, in the structure's order.", "Our list of phases has no other structure of this formula, so none was compared."], "caution": "Some of these results are doubtful; see the notes after them.", "structure": {"cell": {"a": 3.806, "b": 8.2, "c": 5.495}, "sites": [["Ti", "2a", 0, 0.1663, 0], ["Ni", "2b", 0.5, 0.0001, 0.2492], ["Pd", "2a", 0, 0.4952, 0.9956], ["Pd", "2b", 0.5, 0.3217, 0.7464], ["Pt", "2a", 0, 0.1427, 0.4995], ["Pt", "2b", 0.5, 0.3175, 0.2426]], "relaxed_in": "r²SCAN", "before_relaxation": {"source": "a calculated one from the Alexandria database", "space_group": "Pmc2_1", "cell": {"a": 3.826, "b": 8.288, "c": 5.557}, "sites": [["Ti", "2a", 0, 0.1649, 0], ["Ni", "2b", 0.5, 0.0004, 0.2481], ["Pd", "2a", 0, 0.4953, 0.9964], ["Pd", "2b", 0.5, 0.3212, 0.7466], ["Pt", "2a", 0, 0.1442, 0.4986], ["Pt", "2b", 0.5, 0.3172, 0.2425]]}}, "values": {"formation_energy_eV_per_atom": -0.565, "energy_above_hull_meV_per_atom": 19, "cohesive_energy_eV_per_atom": 5.38, "band_gap_eV": 0.0, "states_at_fermi_level_per_eV_per_atom": 0.55, "unenhanced_sommerfeld_coefficient_mJ_per_K2_per_mol_of_atoms": 1.31, "density_g_per_cm3": 13.74, "volume_Å3_per_atom": 14.29, "magnetic_order": "ferromagnetic", "kind_of_order_is_decided_in_this_method": false, "net_moment_μB_per_formula_unit": 0.49, "formation_energy_with_spin_orbit_eV_per_atom": -0.554, "band_gap_with_spin_orbit_eV": 0.0, "states_at_fermi_level_with_spin_orbit_per_eV_per_atom": 0.57, "dimensions_of_bonding": 3, "is_polar": true, "nearest_neighbours_Å": {"Ti–Pt": 2.53, "Ni–Pt": 2.6, "Ni–Pd": 2.64, "Ti–Pd": 2.68}, "neighbours": {"Ti": "5 Pt at 2.53 to 2.76 Å, 3 Pd (2 at 2.68 and 1 at 2.70 Å) and 4 Ni (2 at 2.71 and 2 at 2.72 Å) [cuboctahedron]", "Ni": "5 Pt (1 at 2.60 and 4 at 2.62 Å), 1 Pd at 2.64 Å, 4 Ti (2 at 2.71 and 2 at 2.72 Å) and 2 Ni at 2.75 Å [cuboctahedron]", "Pd1": "1 Ti at 2.70 Å, 6 Pd (2 at 2.74, 2 at 2.75 and 2 at 2.79 Å) and 5 Pt (2 at 2.75, 2 at 2.81 and 1 at 2.97 Å) [cuboctahedron]", "Pd2": "1 Ni at 2.64 Å, 2 Ti at 2.68 Å, 5 Pt at 2.73 to 2.96 Å and 4 Pd (2 at 2.74 and 2 at 2.79 Å) [cuboctahedron]", "Pt1": "3 Ti (1 at 2.53, 1 at 2.75 and 1 at 2.76 Å), 4 Ni at 2.62 Å, 3 Pd (2 at 2.76 and 1 at 2.97 Å) and 2 Pt at 2.77 Å [cuboctahedron]", "Pt2": "1 Ni at 2.60 Å, 2 Ti at 2.63 Å, 7 Pd at 2.73 to 2.96 Å and 2 Pt at 2.77 Å [cuboctahedron]"}, "shortest_distances_of_other_pairs_Å": {"Ti–Ti": 3.81}, "lowest_mixture_of_other_formulas": [{"formula": "Ti2Pd3Pt3", "space_group": "P6_3/mmc", "share_of_atoms": 0.415, "formation_energy_eV_per_atom": -0.826, "structure_is_from": "our own calculations"}, {"formula": "Ni3Pt", "space_group": "Pm-3m", "share_of_atoms": 0.222, "formation_energy_eV_per_atom": -0.09, "structure_is_from": "the Materials Project"}, {"formula": "TiPd8", "space_group": "I4/mmm", "share_of_atoms": 0.2, "formation_energy_eV_per_atom": -0.357, "structure_is_by_analogy": true}, {"formula": "TiPt3", "space_group": "P6_3/mmc", "share_of_atoms": 0.163, "formation_energy_eV_per_atom": -0.919, "structure_is_from": "the Materials Project"}], "energy_above_that_mixture_meV_per_atom": 19}, "notes_on_the_results": {"notes": ["The formation energy is relative to ω-Ti (lower in r²SCAN than its usual form), ferromagnetic fcc Ni, fcc Pd (ferromagnetic in r²SCAN, unlike the real metal; the moments lower that metal by about 10 meV per Pd atom) and fcc Pt.", "The magnetic order is undecided, since the lowest states are too close to rank with confidence. DFT often gives a metal weak moments that the real one lacks, so this one's may not be real."]}, "run_times": {"relaxation_and_ground_state": ["The learned potential PET-OMat, first guess at the structure, which DFT may not use (12 atoms): 12 s on 4 vCPUs (Intel Xeon).", "Our DFT code, r²SCAN single point, 6 runs (12 atoms): from 19 s (48 k-points, spin-polarised) to 77 s (240 k-points, spin-polarised, light settings) on 4 vCPUs (Intel Xeon), summing to 5.4 min.", "Our DFT code, r²SCAN single point, 13 runs (spin-polarised): from 18 s (12 atoms, 210 k-points, light settings) to 2.3 min (24 atoms, 128 k-points, light settings) on 16 vCPUs, summing to 10 min.", "Our DFT code, r²SCAN relaxation (12 atoms, 210 k-points, spin-polarised, 5 steps): 27 s on 16 vCPUs (AMD EPYC).", "Our DFT code, r²SCAN single point, 4 runs (24 atoms, spin-polarised, light settings): from 71 s (120 k-points) to 9.9 min (135 k-points) on 16 vCPUs (AMD EPYC), summing to 14 min.", "Our DFT code, r²SCAN single point with band energies (12 atoms, 672 k-points, bands at 240 k-points, spin-polarised): 73 s on 16 vCPUs (AMD EPYC).", "Our DFT code, r²SCAN single point with density of states (12 atoms, 108 k-points, 864-point k-mesh for the density of states, spin-polarised): 29 s on 16 vCPUs (AMD EPYC).", "Our DFT code, r²SCAN+SOC single point with density of states (12 atoms, 108 k-points, 864-point k-mesh for the density of states): 1.7 min on 16 vCPUs (AMD EPYC).", "Together these used 7.8 vCPU-hours."]}}